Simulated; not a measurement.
{"material": "5 layers of MoS₂, stacked as AbA CaC AcA BaB AbA", "series": ["5 layers of MoS₂: the stacking changes"], "method": "Plane-wave PAW DFT in VASP, with static nuclei and a dipole correction, for a free-standing stack. It's relaxed in r²SCAN+rVV10 at 380 eV and 12×12 k-points, and again in each of rev-vdW-DF2, optB86b-vdW and LDA, on that method's own lattice. The lattice is the lone layer's. HSE06-D3(BJ) gives single points on the r²SCAN+rVV10 structures, at 350 eV and 6×6 k-points. Levels are generalised Kohn–Sham ones, on the mesh and the lines of symmetry, or for HSE06 on its mesh and at the main method's edges and valleys. Spin–orbit coupling is left out unless it's named, and starts with spin were tried in r²SCAN+rVV10. Each layer's type of structure is assumed, and it may never have been made in that form. The stacking is chosen, and keeps its threefold symmetry. It needn't be the lowest. The FFT grids are set by hand, so that compared runs share them, and VASP warns wherever one is under its accurate size.", "definitions": "A stacking's letters are its planes' sites from the bottom, with capitals for the anions and a space between layers. Two layers are parallel if the sites run the same way from the first plane of each to its second. The binding energy is against the layers alone on the same lattice, per area of one interface, and a spacing is between the facing planes of atoms. The potential's step is the electrostatic potential in the vacuum above less that below, and so is positive where the dipole points up. An electron's vacuum level is that much higher below than above. The polarisation is the dipole per area, which is ε₀ times the step. The moved electrons are those that cross the middle of a gap as the layers are put together.", "known_errors": ["Against measurements, r²SCAN+rVV10's mean absolute error, as a share of their mean, is 16% for the steps of BN's and four dichalcogenides' parallel stacks of 2 to 6 layers (chiefly Wang et al., arXiv:2108.07659, and Cao et al., arXiv:2407.20303; 14 values, mostly too low; 18% in changes between like cases, with 13 of 16 the right way; mark met); 0.3% for hexagonal layers' lattice constants, against their bulk crystals' (11 values, mostly too high; 2.2% in changes between like cases, with 53 of 53 the right way; mark met); 1.6% for the distances between layers' middles, against their bulk crystals' (13 values, mostly too high; 3.4% in changes between like cases, with 67 of 67 the right way; mark met). The marks are our own, and were set beforehand.", "r²SCAN+rVV10's steps are 10% off measured ones in bilayers and 20% in thicker stacks, for BN and dichalcogenides. It puts MoS₂'s above those of WS₂, MoSe₂ and WSe₂, where the one study of all four puts it lowest.", "The LDA has no long-range dispersion. Its binding energies in an early sample of bilayers differ from r²SCAN+rVV10's by 34% (144 cases, mostly below, and 50% at worst).", "Band edges and gaps weren't checked against measurements. These methods' gaps, HSE06's included, are usually under a free layer's quasiparticle gap."], "layers": [{"layer": "MoS₂", "structure": "trigonal prismatic (H)", "r²SCAN+rVV10": {"own_lattice_constant_A": 3.171, "strain_percent": 0.0, "size_of_its_own_step_V": 0.0}}], "each_layer_against_the_one_below": ["parallel", "antiparallel", "parallel", "antiparallel"], "lattice_constant_A": {"r²SCAN+rVV10": 3.171, "rev-vdW-DF2": 3.163, "optB86b-vdW": 3.161, "LDA": 3.12}, "binding_energy_meV_per_A2": {"r²SCAN+rVV10": 22.24, "LDA": 12.72}, "spacings_from_the_bottom_A": {"r²SCAN+rVV10": [3.099, 3.11, 3.089, 3.119], "rev-vdW-DF2": [3.018, 3.04, 3.017, 3.042], "optB86b-vdW": [3.039, 3.059, 3.038, 3.06], "LDA": [2.896, 2.928, 2.898, 2.926]}, "potential's_step_mV": {"r²SCAN+rVV10": 112.4, "rev-vdW-DF2": 126.1, "optB86b-vdW": 118.2, "LDA": 166.2, "HSE06-D3(BJ)": 102.7}, "methods_agree_on_its_sign": "yes", "polarisation_pC_per_m": {"r²SCAN+rVV10": 0.995, "rev-vdW-DF2": 1.117, "optB86b-vdW": 1.047, "LDA": 1.472, "HSE06-D3(BJ)": 0.909}, "rise_of_the_mean_potential_at_the_atoms_from_each_layer_to_the_next_mV": {"r²SCAN+rVV10": [61.8, 1.2, 55.6, -7.7], "rev-vdW-DF2": [70.0, 1.3, 61.7, -9.0], "rev-vdW-DF2 with spin–orbit coupling": [69.8, 1.4, 61.7, -8.9], "optB86b-vdW": [65.0, 1.3, 57.8, -7.8], "LDA": [93.8, 1.8, 81.0, -13.5], "HSE06": [56.3, 0.9, 51.0, -6.8]}, "electrons_moved_up_across_each_gap_1e12_per_cm2": {"r²SCAN+rVV10": [-1.79, 0.05, -1.77, 0.1]}, "gap_eV": {"r²SCAN+rVV10": 1.089, "rev-vdW-DF2": 0.926, "rev-vdW-DF2 with spin–orbit coupling": 0.912, "optB86b-vdW": 0.962, "LDA": 0.785, "HSE06": 1.5}, "valence_and_conduction_edges_against_the_vacuum_above_eV": {"r²SCAN+rVV10": [-5.476, -4.387], "rev-vdW-DF2": [-5.483, -4.557], "rev-vdW-DF2 with spin–orbit coupling": [-5.48, -4.568], "optB86b-vdW": [-5.46, -4.498], "LDA": [-5.358, -4.573], "HSE06": [-5.719, -4.219]}, "their_places": {"r²SCAN+rVV10": ["Γ, with 11%, 35%, 36%, 16% and 2% on the layers from the bottom", "K, with 0%, 0%, 0%, 100% and 0% on the layers from the bottom"], "rev-vdW-DF2 with spin–orbit coupling": ["Γ, with 12%, 37%, 35%, 14% and 2% on the layers from the bottom", "0.53 of the way from Γ to K, with 2%, 11%, 27%, 43% and 17% on the layers from the bottom"], "HSE06": ["Γ, with 10%, 34%, 36%, 17% and 2% on the layers from the bottom", "K, with 0%, 0%, 0%, 100% and 0% on the layers from the bottom"]}, "r²SCAN+rVV10_structure": {"cell_A": [[2.7463, -1.5856, 0.0], [2.7463, 1.5856, 0.0], [0.0, 0.0, 43.0]], "fractional_positions": {"S": "0.0000 0.0000 0.1745; 0.0000 0.0000 0.2470; 0.6667 0.6667 0.3190; 0.6667 0.6667 0.3915; 0.0000 0.0000 0.4638; 0.0000 0.0000 0.5363; 0.3333 0.3333 0.6082; 0.3333 0.3333 0.6807; 0.0000 0.0000 0.7532; 0.0000 0.0000 0.8257", "Mo": "0.3333 0.3333 0.2107; 0.0000 0.0000 0.3553; 0.6667 0.6667 0.5001; 0.0000 0.0000 0.6444; 0.3333 0.3333 0.7895"}}, "run_times": ["r²SCAN+rVV10 relaxation in VASP, 3 runs (3 atoms): 91 to 119 s each on 8 vCPUs (AMD EPYC).", "r²SCAN+rVV10 relaxation in VASP (15 atoms): 629 s on 16 vCPUs (AMD EPYC).", "r²SCAN+rVV10 single point and bands in VASP (15 atoms): 392 s on 32 vCPUs (AMD EPYC).", "rev-vdW-DF2 relaxation in VASP, 3 runs (3 to 15 atoms): 71 to 887 s each on 8 vCPUs (AMD EPYC).", "rev-vdW-DF2 single point and bands in VASP (15 atoms): 166 s on 16 vCPUs (Intel Xeon).", "rev-vdW-DF2 single point and bands with spin–orbit coupling in VASP (15 atoms): 987 s on 32 vCPUs (AMD EPYC).", "optB86b-vdW relaxation in VASP, 3 runs (3 to 15 atoms): 59 to 367 s each on 8 vCPUs (AMD EPYC).", "optB86b-vdW single point and bands in VASP (15 atoms): 175 s on 16 vCPUs (AMD EPYC).", "LDA relaxation in VASP, 3 runs (3 to 15 atoms): 29 to 517 s each on 8 vCPUs (AMD EPYC).", "LDA single point and bands in VASP (15 atoms): 193 s on 16 vCPUs (AMD EPYC).", "r²SCAN+rVV10 single points with spin in VASP (15 atoms): 1,151 s on 16 vCPUs (Intel Xeon).", "r²SCAN+rVV10 single points of the layers, together and alone, in VASP (15 atoms): 535 s on 16 vCPUs (AMD EPYC).", "HSE06-D3(BJ) single point in VASP (15 atoms): 1,373 s on 32 vCPUs (AMD EPYC)."]}